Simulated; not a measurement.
{"formula": "Pd", "space_group": "I4/mmm", "property": "orbital make-up of the electronic states", "method": {"name": "r²SCAN, with Löwdin's projections of the states", "program": "our DFT code", "known_error": "In our tests on 61 crystals, our DFT code and VASP agreed within 0.05 eV on a centre and 1 point on a share nine times in ten, but another choice of orbitals often changes a share by 10 to 60% of itself, and typically moves a centre by 0.1 eV, or by 0.3 for an early metal's d and 0.7 for a metal's p."}, "notes": ["Our DFT code projects the states on free atoms' orbitals, made orthogonal by Löwdin's method, and our own script averages over energy, so counts and shares are approximate.", "A shell's centre is the mean energy of the middle 80% of its filled states, over all its element's atoms, and its marks are the means around their 10% and 90% points. Its count includes its share of the bonds, so a formally empty shell has one too.", "Energies are from the Fermi level, and states are counted down to −12 eV. A shell may have gaps between its marks, so its centre is a mean and needn't be a level. Weight in a distant band can pull a mark far out, and the centre too.", "Densities of states are of both spins, and are converged to about 5%, except beside narrow peaks and in dips. Those at the Fermi level are averaged over about 0.1 eV, so beside a steep edge they take in its tail.", "The rest of the states lies in shells that aren't named, such as most elements' outer s, or in no orbital, as between the atoms. Most metals' empty p shells aren't projected on, so their neighbours' counts and shares take in part of that weight."], "caution": "The crystal's structure or ground state is in some doubt; see the notes after the results.", "structure": {"cell": {"a": 3.226, "c": 2.891}, "sites": [["Pd", "2a", 0, 0, 0]], "relaxed_in": "r²SCAN", "starting_structure": "a calculated one from the Alexandria database"}, "values": {"filled_shells": {"Pd 4d": {"electrons_per_atom": 9.3, "centre_eV": -2.48, "lower_mark_eV": -4.5, "upper_mark_eV": -0.6}}, "states_at_the_fermi_level_per_eV_per_atom": 1.43, "mean_states_per_eV_per_atom_in_ranges_from_the_fermi_level": {"−1.5 to 0 eV": 2.21, "−0.3 to 0 eV": 1.52, "0 to 0.3 eV": 1.21, "0 to 1.5 eV": 0.47}, "shares_at_the_fermi_level_percent": {"Pd 4d": 94, "the rest": 6}, "states_at_the_fermi_level_per_eV_per_atom_of_its_element": {"Pd 4d": 1.34}}, "ground_state": {"method": "r²SCAN", "program": "our DFT code", "energy_above_hull_meV_per_atom": 50, "magnetic_order": "none"}, "notes_on_the_results": {"notes": ["Within 1.5 eV of the Fermi level the density of states, per eV and atom and averaged over about 0.1 eV, is highest (3.75) at −1.00 eV. It stays above half of that from −1.68 to −0.68 eV, which reaches beyond those 1.5 eV. Within 1.5 eV of the Fermi level it is lowest (0.21) at +0.85 eV.", "The remaining notes are on the crystal's structure and ground state.", "Another structure of this formula, a measured one (COD 9008478) in space group Fm-3m, lies 49 meV per atom below the crystal."]}, "run_times": {"this_property": ["Our DFT code, r²SCAN single point with density of states (1 atom, 16×16×16 k-mesh, 30×30×30 k-mesh for the density of states): 9 s on 4 vCPUs (AMD EPYC)."]}}